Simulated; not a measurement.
{"formula": "Gd3ZrO", "space_group": "Pm-3m", "property": "plasma frequency and Fermi velocity", "method": {"name": "r²SCAN", "program": "The DFT code and BoltzTraP2 26.3.1", "known_error": "In our tests on 28 metals, its plasma frequencies missed the measured ones by 13% in the median and were mostly too high, most of all in the magnets Fe and FeSn, at 1.7 and 2.6 times the measured."}, "notes": ["BoltzTraP2 interpolated the bands from 224 irreducible k-points. The sums over the Fermi surface are at 300 K, without spin–orbit coupling, averaged over magnetic domains. The plasma frequency is Drude's, unscreened. All electrons are taken to have one mean free path λ, which isn't calculated. Correlations that make electrons heavier are left out.", "These are the figures of the magnetic order that is given, and can change much with that order.", "The remaining notes are on the crystal's structure and ground state.", "r²SCAN can give a metal moments that are too large, or that the real one lacks, and can choose the wrong order."], "caution": "The crystal's structure or ground state is in some doubt; see the notes after the results.", "structure": {"cell": {"a": 4.906}, "sites": [["Gd", "3c", 0, 0.5, 0.5], ["Zr", "1a", 0, 0, 0], ["O", "1b", 0.5, 0.5, 0.5]], "relaxed_in": "r²SCAN", "starting_structure": "a calculated one from the Alexandria database"}, "values": {"plasma_frequency_eV": 2.12, "rms_fermi_velocity_1e5_m_per_s": 2.2, "resistivity_times_mean_free_path_1e-16_ohm_m2": 26.2}, "ground_state": {"method": "r²SCAN", "program": "dft", "energy_above_hull_meV_per_atom": 122, "magnetic_order": "antiferromagnetic"}, "notes_on_the_results": {"notes": ["On their own k-mesh, these sums have 0.84 states per eV and atom at the Fermi level.", "The remaining notes are on the crystal's structure and ground state.", "In its magnetic order, a distortion strains the crystal by up to 1.0% and shifts atoms by up to 0.06 Å, which is averaged out in the structure that is given."]}, "run_times": {"this_property": ["r²SCAN single point with band energies, 5 runs (10 atoms, 432 k-points, spin-polarised): from 31 s (bands at 40 k-points) to 88 s (bands at 320 k-points) on 16 vCPUs (AMD EPYC), summing to 5.8 min.", "BoltzTraP2, band interpolation and Boltzmann transport, 3 runs (10 atoms): from 4 s (14 bands, 40 irreducible k-points) to 4 s (16 bands, 224 irreducible k-points) on 4 vCPUs (Intel Xeon), summing to 12 s.", "Together these used 94 vCPU-minutes."]}}